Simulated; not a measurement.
{"formula": "Mg2ZrSn", "space_group": "P4/mmm", "property": "orbital make-up of the electronic states", "method": {"name": "r²SCAN, with Löwdin's projections of the states", "program": "our DFT code", "known_error": "In our tests on 61 crystals, our DFT code and VASP agreed within 0.05 eV on a centre and 1 point on a share nine times in ten, but another choice of orbitals often changes a share by 10 to 60% of itself, and typically moves a centre by 0.1 eV, or by 0.3 for an early metal's d and 0.7 for a metal's p."}, "notes": ["Our DFT code projects the states on free atoms' orbitals, made orthogonal by Löwdin's method, and our own script averages over energy, so counts and shares are approximate.", "A shell's centre is the mean energy of the middle 80% of its filled states, over all its element's atoms, and its marks are the means around their 10% and 90% points. Its count includes its share of the bonds, so a formally empty shell has one too.", "Energies are from the Fermi level, and states are counted down to −17 eV. A shell may have gaps between its marks, so its centre is a mean and needn't be a level. Weight in a distant band can pull a mark far out, and the centre too.", "Densities of states are of both spins, and are converged to about 5%, except beside narrow peaks and in dips. Those at the Fermi level are averaged over about 0.1 eV, so beside a steep edge they take in its tail.", "The rest of the states lies in shells that aren't named, such as most elements' outer s, or in no orbital, as between the atoms. Most metals' empty p shells aren't projected on, so their neighbours' counts and shares take in part of that weight.", "These states are calculated without spin–orbit coupling, which would split Sn 5p."], "caution": "The crystal's structure or ground state is in some doubt; see the notes after the results.", "structure": {"cell": {"a": 4.339, "c": 4.51}, "sites": [["Mg", "2e", 0, 0.5, 0.5], ["Zr", "1a", 0, 0, 0], ["Sn", "1c", 0.5, 0.5, 0]], "relaxed_in": "r²SCAN", "starting_structure": "a calculated one from the Alexandria database"}, "values": {"filled_shells": {"Zr 4d": {"electrons_per_atom": 3.7, "centre_eV": -1.81, "lower_mark_eV": -4.5, "upper_mark_eV": -0.3}, "Sn 5s": {"electrons_per_atom": 1.5, "centre_eV": -8.22, "lower_mark_eV": -9.2, "upper_mark_eV": -4.9}, "Sn 5p": {"electrons_per_atom": 3.6, "centre_eV": -3.18, "lower_mark_eV": -5.2, "upper_mark_eV": -1.4}}, "states_at_the_fermi_level_per_eV_per_atom": 0.37, "mean_states_per_eV_per_atom_in_ranges_from_the_fermi_level": {"−1.5 to 0 eV": 0.4, "−0.3 to 0 eV": 0.38, "0 to 0.3 eV": 0.38, "0 to 1.5 eV": 0.59}, "shares_at_the_fermi_level_percent": {"Zr 4d": 66, "Sn 5p": 17, "Sn 5s": 1, "the rest": 17}, "states_at_the_fermi_level_per_eV_per_atom_of_its_element": {"Zr 4d": 0.96, "Sn 5s": 0.013, "Sn 5p": 0.24}}, "ground_state": {"method": "r²SCAN", "program": "our DFT code", "energy_above_hull_meV_per_atom": 18, "magnetic_order": "antiferromagnetic", "kind_of_order_is_decided_in_this_method": false}, "notes_on_the_results": {"notes": ["Within 1.5 eV of the Fermi level the density of states, per eV and atom and averaged over about 0.1 eV, is highest (0.95) at the upper end of that range. Within 1.5 eV of the Fermi level it is lowest (0.36) at +0.10 eV.", "The remaining notes are on the crystal's structure and ground state.", "The magnetic order is undecided, since the lowest states are too close to rank with confidence. Only some starts reach its moments, and DFT often gives such a metal moments that the real one lacks, so this one's may not be real."]}, "run_times": {"this_property": ["Our DFT code, r²SCAN single point with density of states (8 atoms, 288 k-points, 1,815-point k-mesh for the density of states, spin-polarised): 30 s on 16 vCPUs (AMD EPYC)."]}}